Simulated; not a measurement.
{"material": "amorphous Ti₈₈La₁₂ oxide", "nominal_atomic_percent": {"La": 4.08, "O": 65.99, "Ti": 29.93}, "how_its_cells_were_made": "The learned potential PET-MAD-S 1.6 cooled 6 melts of about 100 atoms (starting temperature 2800 to 3300 K) at 61 to 73 K/ps, with its pressure corrected to DFT's, to 45% of their starting temperature, and then to 300 K in a few ps. VASP, in r²SCAN+rVV10 without spin, then relaxed each glass's atoms and volume at 0 K. Springs kept the hot anions from pairing. So fast a quench leaves more disorder than a real glass has, and the composition may really crystallise or unmix.", "cells": 5, "density": {"method": "The volume that VASP's r²SCAN+rVV10 gave after the learned potential's quench.", "known_error": "It was 4% from the measured density (root mean square) in 45 oxide glasses and dense films.", "g_per_cm3": 4.26}, "thermal_conductivity": {"method": "Calculated by the harmonic theory of Allen and Feldman, in r²SCAN+rVV10 without spin, by our plane-wave PAW DFT code. That relaxed each cell's atoms again at its volume, to 0.003 eV/Å, and found its force constants by perturbation theory, at 500 eV and Γ. They were interpolated to 4×4×4 wavevectors, with the long-ranged forces of the Born charges. A mode's diffusivity sums its couplings to the others by the heat flux, and we gave that sum's delta function a Gaussian's standard deviation of 1.2 meV, which is four spacings of the lower half of the modes. The modes have Bose–Einstein statistics, and the structure is frozen at every temperature. Anharmonicity, the long free paths of sound waves, any electrons' heat and a film's interfaces are left out.", "known_error": "It usually reads low, and it failed its check on films. For about 55 bulk oxide glasses at room temperature, it gave a median 0.8 of the measured value, and 0.65 to 1.1 for eight in ten. About a quarter of those were measured as diffusivities, which we multiplied by our own heat capacities. For 19 oxide and nitride films the median was 0.8 too, but that range was 0.5 to 1.6, and it predicted the changes between one laboratory's films no better than assuming none. In–Zn and In–Ga–Zn oxides read 0.45 to 0.75, and no oxide of Hf or Zr could be checked. Other temperatures are nearly unchecked, and the cold values can be much lower still, as Si₃N₄'s was at 100 K.", "numerical_tests": "In tests on three to fourteen oxide cells each, other k-points, a higher cutoff or HSE06 moved the value at 300 K by under 2%. Twice the atoms moved Al₂O₃'s by 2%, and SiO₂'s by −1 ± 8%. VASP's force constants, with our own sum, agreed within 3% in two cells.", "at_300_k_w_per_m_k": 1.07, "its_standard_error_over_the_cells": 0.02, "by_cell_at_300_k_w_per_m_k": {"1": 1.02, "2": 1.09, "3": 1.06, "4": 1.12, "5": 1.06}, "thermal_diffusivity_at_300_k_mm2_per_s": 0.417, "by_temperature_w_per_m_k": {"100 K": 0.481, "150 K": 0.705, "200 K": 0.869, "250 K": 0.986, "300 K": 1.07, "400 K": 1.18, "500 K": 1.24, "600 K": 1.28}}, "minimum_thermal_conductivity": {"method": "Cahill and Pohl's formula, for comparison, with the speeds of sound from Voigt's averages of VASP's r²SCAN+rVV10 elastic constants. For those a learned potential proposed how the ions follow a strain.", "known_error": "For about 75 oxides and nitrides, the value at 300 K was a median 1.0 times the measured one, and 0.7 to 1.6 for eight in ten. Such cells' Young's moduli average about a fifth under the measured ones, so the speeds are probably a tenth low.", "longitudinal_and_transverse_speeds_km_per_s": [6.28, 3.26], "at_300_k_w_per_m_k": 1.1, "at_high_temperature_w_per_m_k": 1.4}, "thermodynamics": {"method": "Our harmonic sums over the same r²SCAN+rVV10 modes of our DFT code, at constant volume.", "known_error": "They weren't checked against measurements. They leave out anharmonicity, expansion, the glass transition and the configurational entropy.", "heat_capacity_j_per_g_k": {"100 K": 0.225, "150 K": 0.359, "200 K": 0.465, "250 K": 0.544, "300 K": 0.603, "400 K": 0.679, "500 K": 0.722, "600 K": 0.749}, "vibrational_entropy_at_300_k_j_per_k_and_mole_of_atoms": 18.0, "zero_point_energy_mev_per_atom": 72.5}, "vibrations": {"method": "Our sums over the same harmonic r²SCAN+rVV10 modes and Allen–Feldman diffusivities of our DFT code, with the cells pooled. A participation ratio is 1 where all atoms share a mode's energy equally.", "known_error": "They weren't checked against measurements. In four cells of various glasses, VASP's wavenumbers agreed within about 5 cm⁻¹ (root mean square). So small a cell describes the lowest band poorly, and overstates a localised mode's participation ratio.", "columns": ["per cent of the modes", "their mean diffusivity in mm²/s", "per cent of the conductivity at 300 K", "their mean participation ratio at Γ", "per cent of the infrared intensity at Γ, by the Born charges of every cell"], "by_wavenumber_per_cm": {"0 to 50": [1.0, 1.204, 3.8, 0.03, 0.1], "50 to 100": [5.3, 0.59, 10.0, 0.2, 1.0], "100 to 150": [7.7, 0.517, 12.6, 0.35, 2.1], "150 to 200": [8.3, 0.471, 12.0, 0.46, 3.7], "200 to 250": [9.0, 0.441, 11.7, 0.46, 7.1], "250 to 300": [8.6, 0.42, 10.2, 0.47, 8.0], "300 to 350": [8.5, 0.39, 8.9, 0.47, 11.7], "350 to 400": [7.6, 0.365, 7.0, 0.44, 9.7], "400 to 450": [7.3, 0.341, 5.8, 0.42, 10.0], "450 to 500": [6.9, 0.32, 4.7, 0.4, 10.4], "500 to 550": [6.1, 0.294, 3.5, 0.37, 9.3], "550 to 600": [5.3, 0.3, 2.8, 0.34, 8.2], "600 to 650": [4.8, 0.276, 2.2, 0.33, 6.6], "650 to 700": [3.2, 0.248, 1.2, 0.29, 3.4], "700 to 750": [2.4, 0.342, 1.1, 0.32, 2.6], "750 to 800": [2.8, 0.318, 1.0, 0.26, 2.1], "800 to 850": [2.6, 0.327, 0.9, 0.24, 2.0], "850 to 900": [1.6, 0.308, 0.4, 0.13, 1.1], "900 to 950": [0.8, 0.226, 0.1, 0.08, 0.8], "950 to 1000": [0.1, 0.056, 0.0, 0.05, 0.1]}}, "dielectric_response": {"method": "Perturbation theory in r²SCAN+rVV10 by our DFT code, on a shifted 2×2×2 mesh, with the ions' part from the harmonic modes at Γ. One soft mode can dominate that part in a cell, so these are medians over every cell.", "known_error": "These weren't themselves checked against measurements. In 356 oxide cells both constants were a median 2% above those of a method in VASP, whose static constant erred by about 25% against measured oxides. That one was 1.6 to 1.8 times too high for five of nine films with much La or Zr, and only 0.4 to 0.6 of the four highest measured constants, those of Nb₂O₅, SrTa₂O₆, LaLuO₃ and a bismuth borate.", "electronic_dielectric_constant": 5.37, "static_dielectric_constant": 31.6, "mean_born_charges_e": {"La": 4.54, "O": -2.64, "Ti": 5.21}}, "notes_on_the_results": {"remarks": ["One melt gave no relaxation. The relaxation stalled."]}, "run_times": ["r²SCAN+rVV10 relaxation, perturbation theory with a field and Allen–Feldman sums in our DFT code, 5 runs (100 atoms): 517 to 684 s each on 16 vCPUs (AMD EPYC)."]}